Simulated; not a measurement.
{"formula": "K2NaThF8", "space_group": "Pmmm", "property": "relaxed structure and formation energy", "method": {"name": "r²SCAN", "program": "our DFT code", "known_error": "On oxides and halides in our tests, it missed measured formation enthalpies by 0.07 eV per atom and volumes by 1% on average. Its competing phases and elements may have used any of our builds. Put on one zero, their energies agreed within 0.13 meV per atom in nine of ten, but about one magnetic run in fifty ended in another state."}, "notes": ["The values with spin–orbit coupling rest on a further run, with no atom moved and the spins started along c. All the others leave it out. In our tests on ThN and ThTe, the coupling raised the formation energy by 0.01 eV per atom in our DFT code, but by 0.06 and 0.03 in VASP.", "The hull is built from a list of measured and predicted phases of these elements, in the same method. Most of those were relaxed by a learned potential and then loosely by DFT, which in a few left the potential's cell as it was.", "In our tests the cohesive energies of Th to Cm missed by up to 1 eV per atom.", "A label such as F1 counts that element's sites, in the structure's order.", "The formation energy is relative to bcc K, bcc Na, fcc Th and F₂ molecules.", "Our list of phases has no other structure of this formula, so none was compared.", "Thorium has no stable isotope, so this crystal is radioactive.", "Where the moments lie on non-metals, the gap in r²SCAN can be far narrower than a hybrid functional's.", "r²SCAN can choose the wrong magnetic order, or give one to a crystal that really has none."], "caution": "Some of these results are doubtful; see the notes after them.", "values": {"formation_energy_eV_per_atom": -3.375, "energy_above_hull_meV_per_atom": 45, "cohesive_energy_eV_per_atom": 4.69, "band_gap_eV": 2.07, "gap_is_direct": false, "least_direct_gap_eV": 2.13, "density_g_per_cm3": 4.11, "volume_Å3_per_atom": 16.34, "magnetic_order": "ferromagnetic", "kind_of_order_is_decided_in_this_method": false, "net_moment_μB_per_formula_unit": 1.0, "formation_energy_with_spin_orbit_eV_per_atom": -3.375, "band_gap_with_spin_orbit_eV": 2.0, "dimensions_of_bonding": 3, "is_polar": false, "nearest_neighbours_Å": {"F–F": 1.96, "Th–F": 2.26, "Na–F": 2.32, "K–F": 2.65}, "neighbours": {"K": "8 F (4 at 2.65, 2 at 2.68 and 2 at 2.73 Å) [distorted KF₈ cube]", "Na": "8 F (4 at 2.32 and 4 at 2.53 Å) [distorted NaF₈ cube]", "Th": "8 F (4 at 2.26 and 4 at 2.45 Å) [ThF₈ cube]", "F1": "1 F at 1.96 Å, 2 Na at 2.32 Å and 2 K at 2.73 Å", "F2": "2 Th at 2.45 Å and 2 K at 2.68 Å", "F3": "1 Th at 2.26 Å, 1 Na at 2.53 Å and 2 K at 2.65 Å"}, "shortest_distances_of_other_pairs_Å": {"K–K": 3.75, "Na–Th": 3.92}, "lowest_mixture_of_other_formulas": [{"formula": "K2ThF6", "space_group": "P-62m", "share_of_atoms": 0.375, "formation_energy_eV_per_atom": -3.894, "structure_is_from": "the Materials Project"}, {"formula": "KNaThF6", "space_group": "P-3", "share_of_atoms": 0.375, "formation_energy_eV_per_atom": -3.872, "structure_is_from": "the Materials Project"}, {"formula": "KF3", "space_group": "Pnma", "share_of_atoms": 0.167, "formation_energy_eV_per_atom": -1.571, "structure_is_by_analogy": true}, {"formula": "NaF", "space_group": "Fm-3m", "share_of_atoms": 0.083, "formation_energy_eV_per_atom": -2.951, "structure_is_from": "the Materials Project"}], "energy_above_that_mixture_meV_per_atom": 45}, "structure": {"cell": {"a": 4.209, "b": 5.941, "c": 7.843}, "sites": [["K", "2q", 0, 0, 0.2388], ["Na", "1f", 0.5, 0.5, 0], ["Th", "1h", 0.5, 0.5, 0.5], ["F", "2m", 0, 0.3351, 0], ["F", "2n", 0, 0.2897, 0.5], ["F", "4v", 0.5, 0.2686, 0.2712]], "relaxed_in": "r²SCAN", "before_relaxation": {"source": "a calculated one from the Alexandria database", "space_group": "Pmmm", "cell": {"a": 4.253, "b": 6.045, "c": 8.024}, "sites": [["K", "2q", 0, 0, 0.2436], ["Na", "1f", 0.5, 0.5, 0], ["Th", "1h", 0.5, 0.5, 0.5], ["F", "2m", 0, 0.3349, 0], ["F", "2n", 0, 0.2928, 0.5], ["F", "4v", 0.5, 0.2701, 0.276]]}}, "notes_on_the_results": {"notes": ["DFT reaches this structure both by itself and after a learned potential has taken the relaxation's first steps. No distortion of lower symmetry was looked for, except any that an order of spins or orbitals brings, so the crystal may be unstable against one.", "The lowest orders that were compared lie within 1 meV per magnetic atom of each other, so in this method the crystal would order only below about 10 K, if at all, unless other pairs of spins couple more strongly.", "Through its 8 F, Na shares edges with 2 Na and 2 Th. Through its 8 F, Th shares edges with 2 Na and 2 Th. That count leaves out K.", "The magnetic order is undecided, since the lowest states are too close to rank with confidence.", "The band gap is indirect, from the zone-boundary point k = (0.5, 0, 0) to the zone-boundary point k = (0, 0.5, 0.5). Both edges of the gap belong to the minority spin. The least direct gap within one spin lies at the zone-boundary point k = (0.5, 0.5, 0). Here k is in the reciprocal axes of the conventional cell."]}, "run_times": {"relaxation_and_ground_state": ["The learned potential PET-MAD, first guess at the structure, which DFT may not use (12 atoms): 7 s on 4 vCPUs (AMD EPYC).", "Our DFT code, r²SCAN single point, 16 runs: from 8 s (12 atoms, 48 k-points, light settings) to 30 s (24 atoms, 30 k-points, spin-polarised, light settings) on 4 vCPUs (Intel Xeon), summing to 4.9 min.", "Our DFT code, r²SCAN single point, 2 runs (spin-polarised): 11 s (12 atoms, 240 k-points) and 17 s (24 atoms, 120 k-points) on 16 vCPUs (Intel Xeon).", "Our DFT code, r²SCAN relaxation (12 atoms, 96 k-points, spin-polarised, 8 steps): 12 s on 16 vCPUs (Intel Xeon).", "Our DFT code, r²SCAN relaxation (12 atoms, 36 k-points, spin-polarised, 6 steps): 28 s on 4 vCPUs (Intel Xeon).", "Our DFT code, r²SCAN single point, 8 runs (spin-polarised, light settings): from 22 s (24 atoms, 24 k-points) to 46 s (12 atoms, 48 k-points) on 4 vCPUs (Intel Xeon), summing to 4.2 min.", "Our DFT code, r²SCAN single point with band energies, 3 runs (12 atoms, 240 k-points, spin-polarised): from 10 s (bands at 89 k-points) to 13 s (bands at 7 k-points) on 16 vCPUs (Intel Xeon), summing to 36 s.", "Our DFT code, r²SCAN single point with band energies (12 atoms, 36 k-points, bands at 14 k-points, spin-polarised): 20 s on 4 vCPUs (Intel Xeon).", "Our DFT code, r²SCAN+SOC single point with band energies (12 atoms, 36 k-points, bands at 14 k-points): 13 s on 16 vCPUs (Intel Xeon).", "Together these used 64 vCPU-minutes."]}}